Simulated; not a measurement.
{"formula": "HgCd2Te2Se", "space_group": "Cmc2_1", "property": "point defect", "of": {"defect": "Li on Hg's site"}, "method": {"name": "r²SCAN+rVV10 supercell at one k-point, searched from several starting structures in PBEsol, corrected for its size, and set against HSE06's band edges", "program": "VASP 6.6.1, with our DFT code for the band edges and the permittivity, and pydefect 0.10.1 for the correction", "known_error": "Twenty-four acceptors' levels were 0.26 eV from measured ones on average, and mostly too deep; formation energies were 0.5 eV off for Schottky and Frenkel pairs, nearly all in halides, and a like calculation of neutral oxygen vacancies was 0.8 eV off."}, "notes": ["Charges from +1 to −1 were calculated, in a supercell of 48 atoms whose images lie 10.8 Å apart. There, at one mean-value k-point, away from Γ, VASP relaxed ten defect structures with PBEsol, and then, with r²SCAN+rVV10, the best at each charge that the defect held. A relaxation stops, often at its first step in the second functional, once it is predicted to gain under 4 meV more in the first or 8 meV in the second, and that gain is counted. One that runs out of steps may have up to 50 meV left. The size correction (after Kumagai and Oba) uses a static permittivity of 12.6 to 13.7 by axis.", "Only the nearest neighbours are listed, so longer bonds may be left out.", "The remaining notes are on the crystal's structure and ground state.", "Without spin–orbit coupling, a narrow gap in r²SCAN+rVV10 of a compound of Sb, Te, Hg or Tl can be too wide as well as too narrow.", "With spin–orbit coupling a gap in r²SCAN+rVV10 is usually too narrow, so it needn't be nearer the real one than the gap without."], "caution": "Some of these results are doubtful; see the notes after them.", "structure": {"cell": {"a": 13.528, "b": 7.801, "c": 7.404}, "sites": [["Hg", "4a", 0, 0.1631, 0], ["Cd", "8b", 0.158, 0.3232, 0.4751], ["Te", "8b", 0.1656, 0.3336, 0.8561], ["Se", "4a", 0, 0.1575, 0.361]], "relaxed_in": "r²SCAN+rVV10", "starting_structure": "a calculated one from the Alexandria database"}, "values": {"host_band_gap_eV": 1.01, "stable_charges": [0, -1], "transition_levels": [{"charges": "0/-1", "above_valence_band_eV": 0.03, "below_conduction_band_eV": 0.98, "kind": "shallow acceptor"}], "formation_energy_with_fermi_level_at_valence_band_top_eV": {"0": 0.74, "-1": 0.76}, "formation_energy_with_fermi_level_in_mid_gap_eV": 0.26, "growth_for_these_energies": {"favours_the_defect": "most", "chemical_potentials_from_elements_at_0_K_eV": {"Li": -1.92, "Hg": -0.32}, "in_equilibrium_with": ["the phases into which the crystal would decompose, in its place", "elemental Te", "solid CdSe from the Materials Project", "solid CdTe from the Materials Project", "solid HgTe from the Materials Project", "solid Li₂Se from the Materials Project"]}}, "ground_state": {"method": "r²SCAN+rVV10", "program": "our DFT code", "energy_above_hull_meV_per_atom": 35, "magnetic_order": "none"}, "notes_on_the_results": {"notes": ["Aligned by the mean electrostatic potential, HSE06's valence-band top lies 0.22 eV below r²SCAN+rVV10's, and its conduction-band bottom 0.22 eV above r²SCAN+rVV10's, whose gap is 0.57 eV with the supercell's settings. These values leave out spin–orbit coupling, which narrows the ground state's gap by 0.19 eV. Unless it is said below, a deep level stays put while those edges move, so its depth changes by that edge's shift.", "The level (0/−1) is shallow: no deeper state of its hole was found by a search that began in PBEsol, and a hydrogen-like model with a calculated band mass of 0.36 free-electron masses binds it by roughly 0.028 eV.", "At a charge of −1, it has 2 Se at 2.54 Å and 2 Te at 2.76 Å, where Hg had 2 Se at 2.67 to 2.70 Å and 2 Te at 2.81 Å.", "These energies put the crystal 35 meV per atom above its competing phases of other formulas, so it is taken as level with them, which narrows the chemical potentials' range or fixes them.", "With the Fermi level at the valence-band top, the formation energy is 1.97 eV at a charge of +1. By these runs that charge is never stable, and in a larger cell the defect may not keep it.", "With the Fermi level less than 0.25 eV below the conduction-band bottom its energy is below zero, so it would form until it had pushed the Fermi level back."]}, "run_times": {"this_property": ["Our DFT code, r²SCAN single point, 2 runs (12 atoms): 14 s (3×3×3 k-mesh) and 35 s (5×5×5 k-mesh) on 4 vCPUs (AMD EPYC).", "Our DFT code, r²SCAN single point with band energies (12 atoms, 72 k-points, bands at 76 k-points): 23 s on 16 vCPUs (AMD EPYC).", "Our DFT code, r²SCAN single point with band energies (12 atoms, 72 k-points, bands at 4 k-points): 23 s on 4 vCPUs (AMD EPYC).", "Our DFT code, HSE06 single point (12 atoms, 36 k-points): 2.3 min on 16 vCPUs (AMD EPYC).", "Our DFT code, r²SCAN single point with band energies (12 atoms, 60 k-points, bands at 4 k-points): 24 s on 4 vCPUs (AMD EPYC).", "Our DFT code, r²SCAN DFPT Γ-point phonons, permittivity and Born charges with their ground state (12 atoms, 5×5×5 k-mesh, further k-points of its own for the field's response): 3.7 min on 16 vCPUs (AMD EPYC).", "pydefect, finite-size charge corrections, 9 runs: 2 to 3 s each on 4 vCPUs (AMD EPYC), summing to 21 s.", "Its runs, timed or not, include those on the perfect crystal, and any on an element, but not those behind its hull of competing phases."]}}